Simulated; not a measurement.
{"material": "amorphous SiO₂/largely crystalline HfO₂ with an oxide layer of 50% Ce and 50% Gd", "family": "dipole layers between amorphous silica and largely crystalline hafnia", "design": {"dopant": "Ce", "codopant": "Gd", "share": 50}, "added_cations_1e14_per_cm2": {"Ce": 3.63, "Gd": 3.63}, "method": "Learned potentials made this structure. NEP89 quenched the two films, and PET-MAD relaxed them, and then, with every mass set to 25 u, melted the middle of the stack at 5000 K, held it at 3200 K for 4.5 ps, cooled it to 1400 K in 9 ps and then to 100 K, and relaxed it. r²SCAN in VASP at 420 eV (PAW, Γ point, dipole correction) then relaxed it for up to 12 steps, towards 0.12 eV/Å. Atoms tagged 0 stayed where the potentials put them, and those tagged 2 moved as one body. A threshold shift is the vacuum step of a blank, which is the same stack with a layer of HfO₂, less this stack's. The learned potential is poor for open 4f shells, so it melted Y in place of Gd, and only the DFT relaxation tells the two apart. There Gd is trivalent, with its 4f electrons held in the core, so their levels are left out of the gap. Our DFT code has no PAW file of Eu, Gd or Yb with 4f in the core, so VASP calculated these cells. The undoped ones are our DFT code's.", "check_against_measurements": "This method missed its check: for six elements, differences between mean shifts were 0.32 V off, where 0.25 was allowed and predicting no change gives 0.44. That supports a large change's direction, and not its size. The other quantities are unchecked. No measured shift was compared for Ce. Measured with Gd alone, in other stacks: about −0.35 V from a cap of unknown dose, though +0.11 V without the gate's silicon overlayer (Caraveo-Frescas et al., Applied Physics Letters, 2012).", "limits": "There is no silicon channel, gate metal or fixed charge, and the layer was put at the interface by hand. The potentials have no explicit long-range electrostatics. PET-MAD's energies favour large dipoles more than r²SCAN's do, so it probably exaggerates differences between layers. The slab's free faces can set its gap. The melt's height is fixed by an assumed volume for each oxide, which the added thickness mostly repeats.", "note": "This is one small glass. Its step scatters from glass to glass by 0.6 to 1.2 V, depending on the layer, so only the mean of many is a prediction. A state's shares are of its weight inside VASP's PAW spheres, and another division would give other shares.", "zero_of_the_shifts": "The blank only adds HfO₂ to HfO₂, which should shift nothing, yet its vacuum step lies 0.26 ± 0.05 V from that of the stack with no layer, for an unknown cause. So the zero of these shifts is unsure by about that much, and those from the blank were mostly more negative than the measured ones.", "threshold_shift_of_all_cells_V": {"mean": -0.372, "standard_error": 0.061, "cells": 125, "mean_from_the_stack_with_no_layer": -0.116}, "r2SCAN": {"vacuum_step_hafnia_less_silica_eV": -1.524, "slab_gap_eV": 1.252, "highest_filled_state_shares": {"O": 0.94, "Si": 0.0, "Hf": 0.02, "Ce": 0.01, "Gd": 0.03}, "lowest_empty_state_shares": {"O": 0.02, "Si": 0.0, "Hf": 0.0, "Ce": 0.98, "Gd": 0.0}, "threshold_shift_V": -0.156, "largest_force_left_eV_per_angstrom": 0.314, "dopants": {"Ce": {"effective_coordination_number": 4.42, "oxygen_bond_angstrom": 2.205, "share_of_its_oxygens_on_Si": 0.44, "share_of_its_oxygens_on_Hf": 0.61}, "Gd": {"effective_coordination_number": 5.28, "oxygen_bond_angstrom": 2.3, "share_of_its_oxygens_on_Si": 0.6, "share_of_its_oxygens_on_Hf": 0.45}}, "Si_O_Si_bridges": 38, "oxygens_on_one_Si": 20, "O_O_bonds": 0}, "structure_from_the_learned_potentials": {"cell_angstrom": [10.5, 10.5, 30.0], "elements": "O O Si O O Si O Si Si O O O Si O O O O O O O O O O Si O O O O O Si Si O Si Si O O O O Si O O O O Si Si O Si Si Si O O Si Si O Si O O O Si O O O Si O Si O O Si O O O Si O O Hf O O O Hf O Hf O O O O O O Hf O O Hf O O O O O Hf O Hf O Hf O Hf O Hf Hf O Hf Hf Hf O Hf O O Hf O O Hf O Hf O Hf O O O O O O O O Hf Hf O Hf O O O O Hf O Hf O O O O O O O O O O Ce Gd O O O Ce O Ce Ce O Gd Gd O Gd O", "tags": "1011100100000111101111000110011001011110001000101000001011010010000110101212212112111221121111211222112222122221212121221122122111121112222112121111111111111111111111", "positions_angstrom": [[6.634, 7.108, 11.446], [4.267, 9.809, 9.074], [1.472, 1.864, 14.431], [8.87, 6.422, 14.361], [2.302, 1.798, 13.022], [1.011, 0.326, 7.027], [6.202, 9.382, 7.154], [1.844, 7.025, 14.434], [4.406, 6.244, 7.496], [1.91, 1.123, 5.925], [3.037, 5.492, 7.886], [6.726, 3.792, 5.466], [10.164, 8.204, 6.914], [1.106, 6.344, 10.223], [9.211, 7.689, 16.952], [2.338, 9.665, 12.73], [9.167, 2.232, 12.671], [7.624, 4.59, 7.884], [2.326, 8.648, 10.417], [5.722, 8.378, 14.71], [4.739, 1.388, 16.92], [2.687, 0.753, 10.664], [8.337, 10.475, 8.144], [10.288, 6.881, 9.456], [7.386, 8.302, 9.193], [1.979, 5.512, 14.977], [7.991, 9.186, 11.685], [5.408, 3.419, 7.748], [9.9, 5.67, 8.45], [2.706, 8.238, 11.97], [5.813, 4.638, 14.877], [10.489, 1.35, 7.732], [3.357, 1.663, 6.452], [1.61, 4.919, 10.88], [8.288, 2.269, 6.812], [1.7, 3.859, 9.581], [3.133, 7.878, 14.84], [0.36, 4.25, 11.742], [7.787, 7.917, 10.705], [9.252, 4.658, 5.962], [2.946, 2.609, 7.733], [0.332, 9.541, 6.301], [0.257, 2.929, 14.698], [2.288, 4.052, 8.061], [7.985, 3.82, 6.494], [8.599, 2.178, 9.448], [9.683, 6.79, 15.7], [4.647, 9.438, 7.533], [2.746, 10.005, 9.611], [0.233, 6.815, 6.279], [1.908, 10.267, 8.251], [6.268, 4.406, 8.737], [8.918, 1.454, 8.051], [4.84, 5.424, 6.13], [4.021, 2.601, 16.134], [10.433, 8.205, 8.528], [4.206, 7.723, 12.091], [6.29, 4.117, 10.294], [7.622, 9.087, 7.808], [9.236, 7.156, 10.664], [4.16, 0.255, 6.68], [5.475, 5.844, 8.704], [3.098, 0.563, 12.268], [4.175, 7.852, 7.286], [10.364, 5.351, 6.917], [8.543, 8.26, 6.755], [1.026, 4.237, 7.06], [4.62, 7.467, 15.409], [3.074, 5.052, 11.499], [4.233, 2.712, 5.536], [0.482, 7.662, 15.076], [5.255, 3.833, 6.151], [0.156, 9.451, 18.862], [6.673, 0.806, 24.474], [6.977, 2.572, 20.418], [6.676, 4.305, 24.484], [1.421, 0.804, 24.474], [8.073, 8.109, 20.104], [2.717, 9.546, 24.105], [3.128, 2.495, 18.946], [6.864, 6.062, 20.384], [9.443, 2.554, 22.715], [5.521, 0.878, 20.838], [8.301, 2.86, 18.698], [5.712, 2.678, 18.867], [9.114, 7.806, 24.526], [6.721, 6.052, 22.522], [4.238, 4.309, 19.154], [5.581, 4.291, 20.86], [6.718, 9.556, 22.517], [1.734, 6.043, 20.38], [0.337, 0.897, 20.763], [2.845, 7.75, 20.366], [5.597, 7.818, 20.854], [6.722, 2.562, 22.52], [5.424, 6.04, 19.008], [9.503, 4.37, 19.375], [1.469, 6.05, 22.522], [2.72, 2.55, 24.108], [6.673, 7.807, 24.475], [6.822, 9.611, 20.454], [8.091, 4.268, 20.822], [7.969, 9.552, 24.1], [4.189, 9.548, 22.715], [0.055, 0.804, 23.0], [7.97, 2.552, 24.104], [3.066, 9.641, 18.734], [7.97, 6.053, 24.107], [2.718, 6.048, 24.11], [0.055, 7.803, 23.001], [3.863, 7.8, 24.532], [4.248, 0.788, 19.09], [3.868, 4.298, 24.534], [8.621, 10.036, 14.056], [5.304, 7.8, 23.004], [0.321, 7.713, 20.816], [4.192, 6.05, 22.721], [9.623, 7.639, 18.909], [1.421, 7.8, 24.477], [0.058, 4.303, 23.005], [2.869, 4.318, 20.69], [1.646, 9.529, 20.302], [9.114, 0.8, 24.525], [9.441, 9.554, 22.709], [7.976, 2.792, 14.94], [3.862, 0.795, 24.528], [1.472, 2.56, 22.521], [0.468, 2.911, 18.704], [0.325, 4.3, 20.913], [2.832, 0.731, 20.632], [4.36, 7.909, 18.917], [5.309, 4.302, 23.008], [8.724, 1.016, 16.716], [1.723, 2.521, 20.417], [0.345, 5.943, 18.847], [4.194, 2.552, 22.721], [1.468, 9.551, 22.518], [9.117, 4.301, 24.528], [5.303, 0.8, 23.002], [8.305, 5.937, 18.951], [9.25, 1.253, 14.792], [1.425, 4.302, 24.482], [0.645, 0.465, 14.562], [9.442, 6.053, 22.718], [1.604, 7.288, 12.79], [6.564, 4.691, 13.434], [10.142, 5.306, 16.319], [10.465, 0.059, 11.417], [5.612, 9.594, 18.874], [4.516, 7.623, 17.0], [3.803, 3.957, 17.028], [1.571, 4.606, 16.869], [8.928, 4.328, 13.665], [2.519, 2.227, 15.635], [2.826, 5.743, 18.577], [4.646, 0.318, 12.503], [10.048, 9.204, 12.849], [4.807, 5.901, 14.912], [6.999, 2.564, 16.844], [10.214, 2.159, 10.947], [5.027, 3.141, 14.957], [5.927, 9.048, 12.759], [9.704, 0.972, 18.736], [8.003, 0.719, 20.123], [5.232, 5.456, 11.655], [6.695, 4.58, 16.253]]}, "structure_after_r2SCAN": {"cell_angstrom": [10.5, 10.5, 30.0], "elements": "O O Si O O Si O Si Si O O O Si O O O O O O O O O O Si O O O O O Si Si O Si Si O O O O Si O O O O Si Si O Si Si Si O O Si Si O Si O O O Si O O O Si O Si O O Si O O O Si O O Hf O O O Hf O Hf O O O O O O Hf O O Hf O O O O O Hf O Hf O Hf O Hf O Hf Hf O Hf Hf Hf O Hf O O Hf O O Hf O Hf O Hf O O O O O O O O Hf Hf O Hf O O O O Hf O Hf O O O O O O O O O O Ce Gd O O O Ce O Ce Ce O Gd Gd O Gd O", "tags": "1011100100000111101111000110011001011110001000101000001011010010000110101212212112111221121111211222112222122221212121221122122111121112222112121111111111111111111111", "positions_angstrom": [[6.64, 7.289, 11.466], [4.267, 9.809, 9.074], [1.467, 2.189, 14.266], [9.049, 7.186, 13.983], [2.266, 2.102, 12.844], [1.011, 0.326, 7.027], [6.202, 9.382, 7.154], [1.914, 7.39, 14.397], [4.406, 6.244, 7.496], [1.91, 1.123, 5.925], [3.037, 5.492, 7.886], [6.726, 3.792, 5.466], [10.164, 8.204, 6.914], [1.156, 6.44, 10.176], [9.126, 8.111, 16.715], [2.376, 9.971, 12.696], [9.134, 2.594, 12.624], [7.624, 4.59, 7.884], [2.24, 8.827, 10.441], [5.813, 8.786, 14.583], [4.729, 1.785, 16.713], [2.731, 0.932, 10.547], [8.337, 10.475, 8.144], [10.288, 6.881, 9.456], [7.386, 8.302, 9.193], [2.018, 5.854, 14.87], [8.131, 9.304, 11.547], [5.408, 3.419, 7.748], [9.9, 5.67, 8.45], [2.726, 8.522, 11.973], [5.903, 5.052, 14.78], [10.489, 1.35, 7.732], [3.357, 1.663, 6.452], [1.657, 5.043, 10.868], [8.288, 2.269, 6.812], [1.718, 3.92, 9.605], [3.211, 8.248, 14.715], [0.382, 4.469, 11.75], [7.837, 7.966, 10.691], [9.252, 4.658, 5.962], [2.946, 2.609, 7.733], [0.332, 9.541, 6.301], [0.312, 3.306, 14.575], [2.288, 4.052, 8.061], [7.985, 3.82, 6.494], [8.599, 2.178, 9.448], [9.697, 7.277, 15.468], [4.647, 9.438, 7.533], [2.757, 10.109, 9.595], [0.233, 6.815, 6.279], [1.908, 10.267, 8.251], [6.268, 4.406, 8.737], [8.918, 1.454, 8.051], [4.84, 5.424, 6.13], [4.034, 3.001, 15.913], [10.433, 8.205, 8.528], [4.236, 8.042, 12.038], [6.305, 4.146, 10.302], [7.622, 9.087, 7.808], [9.219, 7.096, 10.655], [4.16, 0.255, 6.68], [5.475, 5.844, 8.704], [3.112, 0.851, 12.159], [4.175, 7.852, 7.286], [10.364, 5.351, 6.917], [8.543, 8.26, 6.755], [1.026, 4.237, 7.06], [4.709, 7.866, 15.257], [3.103, 5.188, 11.503], [4.233, 2.712, 5.536], [0.627, 8.073, 15.128], [5.255, 3.833, 6.151], [0.17, 9.882, 18.596], [6.63, 1.281, 24.184], [6.918, 3.044, 20.161], [6.634, 4.781, 24.194], [1.379, 1.279, 24.185], [8.072, 8.705, 19.793], [2.675, 10.022, 23.816], [3.033, 2.941, 18.676], [6.735, 6.493, 20.131], [9.4, 3.029, 22.425], [5.472, 1.36, 20.584], [8.238, 3.333, 18.451], [5.626, 3.121, 18.638], [9.072, 8.281, 24.237], [6.678, 6.528, 22.232], [4.17, 4.738, 18.878], [5.528, 4.75, 20.584], [6.675, 10.031, 22.227], [1.641, 6.468, 20.081], [0.298, 1.374, 20.495], [2.779, 8.146, 20.01], [5.576, 8.313, 20.565], [6.68, 3.037, 22.23], [5.251, 6.496, 18.811], [9.39, 4.855, 19.13], [1.427, 6.525, 22.232], [2.677, 3.025, 23.818], [6.631, 8.282, 24.186], [6.798, 10.118, 20.191], [8.021, 4.734, 20.575], [7.927, 10.028, 23.811], [4.147, 10.024, 22.425], [0.013, 1.279, 22.711], [7.928, 3.027, 23.815], [3.047, 10.11, 18.501], [7.928, 6.528, 23.817], [2.676, 6.523, 23.82], [0.012, 8.278, 22.711], [3.82, 8.275, 24.242], [4.202, 1.269, 18.862], [3.825, 4.773, 24.244], [8.51, 10.456, 13.858], [5.261, 8.275, 22.714], [0.279, 8.154, 20.532], [4.15, 6.525, 22.432], [9.572, 8.115, 18.66], [1.379, 8.275, 24.187], [0.016, 4.778, 22.715], [2.817, 4.776, 20.425], [1.623, 9.968, 20.028], [9.072, 1.275, 24.236], [9.399, 10.029, 22.419], [8.066, 3.28, 14.852], [3.82, 1.27, 24.238], [1.43, 3.035, 22.231], [0.404, 3.412, 18.423], [0.26, 4.773, 20.625], [2.774, 1.197, 20.376], [4.371, 8.458, 18.7], [5.266, 4.777, 22.719], [8.632, 1.377, 16.487], [1.668, 2.982, 20.157], [0.222, 6.386, 18.542], [4.152, 3.028, 22.431], [1.426, 10.026, 22.228], [9.075, 4.776, 24.238], [5.261, 1.275, 22.712], [8.209, 6.445, 18.768], [9.21, 1.652, 14.552], [1.383, 4.778, 24.193], [0.586, 0.826, 14.438], [9.4, 6.528, 22.428], [1.615, 7.581, 12.773], [6.734, 5.099, 13.394], [9.986, 5.694, 15.855], [10.477, 0.362, 11.455], [5.585, 10.128, 18.62], [4.58, 8.056, 16.837], [3.78, 4.352, 16.783], [1.483, 4.867, 16.66], [9.138, 4.806, 13.576], [2.555, 2.569, 15.419], [2.62, 5.99, 18.251], [4.663, 0.682, 12.428], [9.988, 9.41, 12.835], [4.878, 6.297, 14.77], [6.968, 2.893, 16.635], [10.215, 2.385, 10.897], [5.097, 3.552, 14.784], [6.002, 9.405, 12.602], [9.667, 1.4, 18.478], [7.954, 1.233, 19.88], [5.276, 5.594, 11.609], [6.694, 4.977, 16.2]]}, "run_times": ["melt and quench of 2 cells with the learned potential PET-MAD, 64 runs (166 atoms): 2,301 to 6,951 s each on 4 vCPUs (AMD EPYC, Intel Xeon).", "r²SCAN relaxation in VASP, 128 runs (166 atoms): 1,410 to 22,341 s each on 16 vCPUs (AMD EPYC, Intel Xeon).", "HSE06 single point in VASP, 4 runs (166 atoms): 1,555 to 2,785 s each on 16 vCPUs (AMD EPYC, Intel Xeon)."]}